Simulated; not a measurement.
{"formula": "CaPt2Al2", "space_group": "I4/mmm", "property": "surface energy and work function", "of": {"face": "(0 0 1)", "termination": "half a plane of Ca, with Pt at 1.36 Å beneath it as cut"}, "method": {"name": "r²SCAN on a slab", "program": "dft", "known_error": "In our r²SCAN tests, work functions were 0.2 eV too low on average and up to 0.7 (37 faces of 16 crystals), and five elements' mean surface energies within 21% of measurement; compounds' are untested."}, "notes": ["The surface stress is rough: in our test on one face of a metal, it went from 0.8 to 1.9 N/m with the mesh and the thickness.", "The cut leaves half of one plane on each side, and a face that ends in a whole plane can have very different values.", "The cut breaks 24.1 Ca–Al (3.48 Å), 24.1 Ca–Pt (3.19 Å) and 6.0 Pt–Pt (2.72 Å) bonds per nm², for the two new faces together.", "The slab is bare and stoichiometric. A learned potential (PET-OMat) chose its cut and starting positions, from which r²SCAN relaxed it. A reconstruction may have been missed, and no other thickness was tried.", "The values leave out spin–orbit coupling."], "values": {"surface_energy_J_per_m2": 1.33, "work_function_eV": 2.66, "tensile_surface_stress_averaged_over_directions_N_per_m": 0.3, "outer_atoms_move_out_from_slab_middle_A": {"Ca": -0.26}}, "structure": {"cell": {"a": 4.073, "c": 11.281}, "sites": [["Ca", "2a", 0, 0, 0], ["Pt", "4e", 0, 0, 0.3794], ["Al", "4d", 0, 0.5, 0.25]], "relaxed_in": "r²SCAN", "starting_structure": "a calculated one from the Open Quantum Materials Database", "slab": {"atoms": 30, "thickness_A": 16.9, "surface_cell": {"a": 5.76, "b": 5.76, "gamma": 90.0}}}, "ground_state": {"method": "r²SCAN", "program": "dft", "energy_above_hull_meV_per_atom": 0, "magnetic_order": "none"}, "notes_on_the_results": {"notes": ["Another cut of this face gives 1.28 J/m², as the mean of its two sides."]}, "run_times": {"this_property": ["The learned potential PET-OMat, first guess at the structure, which DFT may not use (5 atoms): 8 s on 4 vCPUs (AMD EPYC).", "The learned potential PET-OMat, screening and relaxations of candidate slabs, 3 runs (at most 112 atoms): from 35 s (1 face) to 2.3 min (13 faces) on 16 vCPUs (AMD EPYC), summing to 3.5 min.", "r²SCAN relaxation in a fixed cell, 5 runs (cell with vacuum): from 10 s (15 atoms, 81 k-points, 4 steps) to 2.5 min (40 atoms, 36 k-points, 5 steps) on 16 vCPUs, summing to 5.0 min.", "r²SCAN single point, 6 runs: from 29 s (10 atoms, 1,200 k-points) to 83 s (30 atoms, 98 k-points, cell with vacuum) on 16 vCPUs, summing to 5.4 min.", "r²SCAN single point, 4 runs: from 48 s to 80 s (both of those: 5 atoms, 2,352 k-points) on 4 vCPUs (Intel Xeon), summing to 4.4 min.", "Together these used 4.0 vCPU-hours.", "These runs were for 5 cuts of its faces together."]}}